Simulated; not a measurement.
{"formula": "Ca2MnScO6", "space_group": "P2_1/c", "property": "magnetic moments under pressure", "method": {"name": "r²SCAN+U (U = 1.7 eV on Mn), from cells of slightly less and more volume with the shape and atoms relaxed, at 0 K", "program": "dft", "known_error": "In our tests of r²SCAN on three strongly magnetic metals, the net moment's fall with pressure was within 12% of the measured one in two of them, but three times too small in YFe₂, and in 29 crystals whose d ln m/d ln V was 1 or more, another meta-GGA found no magnetic order in half, and typically differed by a factor of two in the rest."}, "notes": ["The remaining notes are on the crystal's structure and ground state.", "r²SCAN+U can choose the wrong magnetic order, or give one to a crystal that really has none."], "caution": "The crystal's structure or ground state is in some doubt; see the notes after the results.", "structure": {"cell": {"a": 5.404, "b": 5.523, "c": 9.329, "beta": 125.16}, "sites": [["Ca", "4e", 0.2355, 0.0486, 0.7497], ["Mn", "2a", 0, 0, 0], ["Sc", "2d", 0.5, 0, 0.5], ["O", "4e", 0.1478, 0.2224, 0.4521], ["O", "4e", 0.2339, 0.7001, 0.456], ["O", "4e", 0.3262, 0.0226, 0.2371]], "relaxed_in": "r²SCAN+U (U = 1.7 eV on Mn)", "starting_structure": "a calculated one from the Alexandria database"}, "values": {"log_moment_slope_with_log_volume": 1.36, "hydrostatic_bulk_modulus_GPa": 154}, "ground_state": {"method": "r²SCAN+U", "program": "dft", "energy_above_hull_meV_per_atom": 77, "magnetic_order": "ferromagnetic"}, "notes_on_the_results": {"notes": ["With 2% less and more volume (steps of 0.02 in ln V), and the shape and atoms relaxed, in the same magnetic order, the pressure changes by +3.21 and −2.96 GPa, which is a bulk modulus of 154 GPa. Each 1% of volume changes a by 0.32%, b by 0.35% and c by 0.33%, and the angles too.", "The integral of the spin density's size, which is 0.39 μB per atom, changes by −2.82% when squeezed and by +2.63% when stretched, so d ln m/d ln V is 1.36. The net moment doesn't change.", "The remaining notes are on the crystal's structure and ground state.", "The crystal comes out as a metal with its U, which suits insulators: a U favours moments, and an order of charges or orbitals that would open a gap can be missed."]}, "run_times": {"this_property": ["r²SCAN+U relaxation in a fixed cell, 9 runs (20 atoms, 392 k-points, spin-polarised): from 46 s (1 step) to 1.7 min (5 steps) on 16 vCPUs (AMD EPYC), summing to 12 min."]}}